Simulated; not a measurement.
{"formula": "Sc2TiN3", "space_group": "I4/mmm", "property": "relaxed structure and formation energy", "method": {"name": "r²SCAN", "program": "dft", "known_error": "On compounds other than oxides and halides in our tests, it missed measured formation enthalpies by 0.06 eV per atom and volumes by 1.6% on average. Its competing phases and elements may have used any of our builds. Put on one zero, their energies agreed within 0.13 meV per atom in nine of ten, but about one magnetic run in fifty ended in another state."}, "notes": ["A learned potential took the relaxation's first steps, and DFT finished it. No distortion of lower symmetry was looked for, except any that an order of spins or orbitals brings, so the crystal may be unstable against one.", "The hull is built from a list of measured and predicted phases of these elements, in the same method. Most of those were relaxed by a learned potential and then loosely by DFT, which in a few left the potential's cell as it was.", "In our tests the cohesive energies of 22 transition metals missed by 0.4 eV per atom on average, and a compound carries its elements' errors in proportion.", "The states at the Fermi level are averaged over about 0.1 eV.", "A label such as N1 counts that element's sites, in the structure's order.", "The formation energy is relative to hcp Sc (ferromagnetic in r²SCAN, unlike the real metal; the moments lower that metal by about 40 meV per Sc atom), ω-Ti (lower in r²SCAN than its usual form) and N₂ molecules.", "Our list of phases has no other structure of this formula, so none was compared."], "values": {"formation_energy_eV_per_atom": -2.083, "energy_above_hull_meV_per_atom": 22, "cohesive_energy_eV_per_atom": 6.6, "band_gap_eV": 0.0, "states_at_fermi_level_per_eV_per_atom": 0.23, "unenhanced_sommerfeld_coefficient_mJ_per_K2_per_mol_of_atoms": 0.53, "density_g_per_cm3": 4.67, "volume_Å3_per_atom": 10.66, "magnetic_order": "none", "dimensions_of_bonding": 3, "is_polar": false, "nearest_neighbours_Å": {"Ti–N": 2.12, "Sc–N": 2.17}, "neighbours": {"Sc": "6 N (1 at 2.17, 4 at 2.20 and 1 at 2.29 Å), 4 Ti at 3.09 Å and 8 Sc (4 at 3.12 and 4 at 3.14 Å) [ScN₆ octahedron]", "Ti": "6 N (2 at 2.12 and 4 at 2.20 Å), 8 Sc at 3.09 Å and 4 Ti at 3.12 Å [TiN₆ octahedron]", "N1": "2 Sc at 2.17 Å and 4 Ti at 2.20 Å", "N2": "1 Ti at 2.12 Å and 5 Sc (4 at 2.20 and 1 at 2.29 Å)"}, "lowest_mixture_of_other_formulas": [{"formula": "ScTiN2", "space_group": "R-3m", "share_of_atoms": 0.5, "formation_energy_eV_per_atom": -2.065, "structure_is_from": "Alexandria"}, {"formula": "Sc5TiN6", "space_group": "C2/m", "share_of_atoms": 0.5, "formation_energy_eV_per_atom": -2.145, "structure_is_from": "Alexandria"}], "energy_above_that_mixture_meV_per_atom": 22}, "structure": {"cell": {"a": 3.117, "c": 13.164}, "sites": [["Sc", "4e", 0, 0, 0.3351], ["Ti", "2a", 0, 0, 0], ["N", "2b", 0, 0, 0.5], ["N", "4e", 0, 0, 0.1613]], "relaxed_in": "r²SCAN", "before_relaxation": {"source": "a calculated one from the Alexandria database", "space_group": "I4/mmm", "cell": {"a": 3.132, "c": 13.213}, "sites": [["Sc", "4e", 0, 0, 0.3353], ["Ti", "2a", 0, 0, 0], ["N", "2b", 0, 0, 0.5], ["N", "4e", 0, 0, 0.1612]]}}, "notes_on_the_results": {"notes": ["Through its 6 N, Sc shares edges with 8 Sc and 4 Ti, and corners with 5 Sc (Sc–N–Sc 178 to 180°) and 1 Ti. Through its 6 N, Ti shares edges with 8 Sc and 4 Ti, and corners with 2 Sc and 4 Ti (Ti–N–Ti 180°).", "The relaxed crystal is itself among the listed phases, one from Alexandria.", "No lower state came from starting with parallel or opposed spins."]}, "run_times": {"relaxation_and_ground_state": ["The learned potential PET-MAD, first guess at the structure, which DFT may not use (6 atoms): 11 s on 4 vCPUs (Intel Xeon).", "r²SCAN single point, 9 runs: from 5 s (6 atoms, 576 k-points, light settings) to 14 s (12 atoms, 256 k-points, spin-polarised, light settings) on 4 vCPUs, summing to 69 s.", "r²SCAN single point (12 atoms, 288 k-points, spin-polarised, light settings): 8 s on 16 vCPUs (Intel Xeon).", "r²SCAN relaxation (6 atoms, 576 k-points, 5 steps): 7 s on 4 vCPUs (AMD EPYC).", "r²SCAN single point with band energies (6 atoms, 675 k-points, bands at 283 k-points): 9 s on 4 vCPUs (AMD EPYC).", "Together these used 8.5 vCPU-minutes."]}}